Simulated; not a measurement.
{"formula": "Bi3SbO7", "space_group": "P-1", "property": "point defect", "of": {"defect": "O vacancy", "site": ["O", "2i", 0.4703, 0.3775, 0.1839]}, "method": {"name": "HSE06 supercell at one k-point, with the atoms held where r²SCAN left them after a search in PBEsol, and corrected for its size", "program": "VASP 6.6.1, with our DFT code for the band gap and the permittivities, and pydefect 0.10.1 for the correction", "known_error": "Seven anion vacancies' levels were 0.5 eV from measured ones on average."}, "notes": ["In such a compound of Bi, HSE06's gap may be too wide as well as too narrow, and the levels' depths err with it.", "The remaining notes are on the crystal's structure and ground state.", "With spin–orbit coupling a gap in r²SCAN is usually too narrow, so it needn't be nearer the real one than the gap without."], "caution": "Some of these results are doubtful; see the notes after them.", "values": {"host_band_gap_eV": 3.53, "stable_charges": [2, 0], "further_charges_may_be_stable": true, "transition_levels": [{"charges": "+2/0", "above_valence_band_eV": 2.11, "below_conduction_band_eV": 1.42}]}, "structure": {"cell": {"a": 6.643, "b": 7.032, "c": 7.62, "alpha": 73.5, "beta": 89.24, "gamma": 75.84}, "sites": [["Bi", "2i", 0.2611, 0.543, 0.3678], ["Bi", "2i", 0.2647, 0.4962, 0.8777], ["Bi", "2i", 0.4883, 0.009, 0.2557], ["Sb", "1a", 0, 0, 0], ["Sb", "1b", 0, 0, 0.5], ["O", "2i", 0.0942, 0.9279, 0.2687], ["O", "2i", 0.1118, 0.7026, 0.6189], ["O", "2i", 0.1141, 0.7017, 0.0355], ["O", "2i", 0.2738, 0.0576, 0.524], ["O", "2i", 0.2741, 0.0499, 0.9424], ["O", "2i", 0.4703, 0.3775, 0.1839], ["O", "2i", 0.4722, 0.3381, 0.6371]], "relaxed_in": "r²SCAN", "starting_structure": "a measured one from the Crystallography Open Database"}, "ground_state": {"method": "r²SCAN", "program": "our DFT code", "energy_above_hull_meV_per_atom": 0, "magnetic_order": "none"}, "notes_on_the_results": {"notes": ["Charges from +2 to 0 were calculated, in a supercell of 66 atoms whose images lie 10.0 Å apart. There, at one mean-value k-point, away from Γ, VASP relaxed nine defect structures with PBEsol, and then, with r²SCAN, the best at each charge that the defect held. A relaxation stops, often at its first step in the second functional, once it is predicted to gain under 4 meV more in the first or 8 meV in the second, and that gain is counted. One that runs out of steps may have up to 50 meV left. The size correction (after Kumagai and Oba) uses a static permittivity of 18 to 54 by axis. Of three sites it is on the one that is lowest at a charge of +2, by 0.50 and 1.34 eV in PBEsol. Its other charges were started only there, and on another site its levels may differ. Of the seven sites that O has, only three were calculated.", "VASP then ran HSE06 on three of the defect's structures and on the perfect cell, with the atoms held. Those are the states that were stable in r²SCAN or might become so, and the hybrid hasn't tested any other charge. The valence-band top is the perfect cell's highest level, moved by r²SCAN's step from its k-point to the true top, and the gap of 3.5 eV is HSE06's by our DFT code. These values leave out spin–orbit coupling, which narrows the ground state's gap by 0.25 eV.", "As the Fermi level rises through the gap, the defect's charge goes from +2 to 0. (+2/0) lies 2.11 eV above the valence-band top and 1.42 eV below the conduction-band bottom. It takes more than one electron at once (negative U), and there the charge +1 lies 0.13 eV higher. No negative state was found to be stable in the gap.", "Counting from the valence-band top, the study from r²SCAN's energies, in the same gap, has (+2/0) at 2.11 eV.", "At a charge of +2, its 4 nearest Bi (at first 2.15 to 2.53 Å away) move by 0.1 to 0.4 Å outwards. At a charge of 0, its 4 nearest Bi (at first 2.15 to 2.53 Å away) move by up to 0.2 Å outwards and 0.3 Å inwards.", "No run was made at a negative charge, since the search stops where PBEsol shows no level of the defect's own for more electrons, so such a state isn't ruled out.", "The remaining notes are on the crystal's structure and ground state.", "Without spin–orbit coupling, a wide gap in r²SCAN of an oxide of Bi is typically within about 10% of the measured edge of absorption."]}, "run_times": {"this_property": ["Our DFT code, r²SCAN single point (22 atoms, 36 k-points): 13 s on 4 vCPUs (Intel Xeon 6975P-C).", "Our DFT code, HSE06 single point with band energies (22 atoms, 36 k-points, bands at 3 k-points): 4.4 min on 16 vCPUs (AMD EPYC).", "Our DFT code, r²SCAN single point with band energies (22 atoms, 60 k-points, bands at 4 k-points): 10 s on 16 vCPUs (AMD EPYC).", "Our DFT code, r²SCAN DFPT Γ-point phonons, permittivity and Born charges with their ground state (22 atoms, 48 k-points, further k-points of its own for the field's response): 2.1 min on 16 vCPUs (AMD EPYC).", "pydefect, finite-size charge corrections, 10 runs: 2 to 3 s each on 4 vCPUs (AMD EPYC), summing to 21 s.", "Its runs, timed or not, include those on the perfect crystal, and the semilocal search for the defect's structures."]}}